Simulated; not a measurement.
{"film": "amorphous In–Ga–Zn oxide (In:Ga:Zn = 1:1:2)", "defect": "an oxygen vacancy", "method": "Plane-wave PAW DFT in VASP 6.6.1, with the potentials In_d, Ga_d_GW, Zn, O and H, at 450 eV, in a periodic amorphous cell of about 72 metal atoms, made self-consistent at the one k-point (¼, ¼, ¼). Each run begins with a rough one in PBEsol, which in a charged cell gives a BRMIX warning, as it starts from neutral atoms. Every run is a single point at a structure that r²SCAN relaxed in our DFT code, in a cell that a learned potential had quenched. A defect's structure is a minimum from a search about one site. It needn't be the lowest there, nor its charge the stable one. The cell has one defect for about 100 O, and a uniform background cancels any charge. Its O are matched to the perfect film's by the least movement, which also names any vacant site, and a distance from the defect is from the nearest of that site and its H. The O K edge is the absorption of X-rays by one O's 1s electron, in the dipole approximation, as the mean of three polarisations. The cell is made self-consistent, without spin, with a whole 1s electron or half of one taken from that O and from the cell, in the meta-GGA r²SCAN or LAK. With that density held, the empty levels are found at four special k-points. A line's energy is its level, plus the cost in total energy of the whole hole in the same functional, plus one constant for each method, which puts crystalline ZnO's highest peak at 537.6 eV, the median of seven published spectra, which span 1.1 eV. Lines are Gaussians, 1 eV wide at half height, and there are no vibrations or excitations of a second electron. Everything is for 528 to 548 eV. The edge is where the cross-section first reaches 0.25 Mb, the mean energy is weighted by it, and a peak is a maximum that stands out by 3% of the highest. An initial-state shift is the depth of r²SCAN's 1s level with no hole, less the mean in the perfect cell. For that, the levels of the half of the atoms that lie furthest from the defect are aligned with the perfect cell's. The O is the hydroxyl's, or at a vacancy the one within 4 Å whose level the vacancy changes most, up or down. It's compared with the O at the same site of the perfect film. A film's spectrum would be the mean over all its O. The initial-state shifts aren't corrected for the charged defect's periodic images or background. In, Ga and Zn count as bonded to O within 2.65, 2.35 and 2.5 Å, and to H within 2.45, 2.2 and 2.25, and H to O within 1.3.", "film's_making": "The film is modelled by 8 cubic, periodic and stoichiometric cells of 162 atoms, with no surface and no hydrogen of their own. A learned potential cooled each from a melt, at 30 K/ps from 1,900 to 700 K, at no pressure. Most compositions were cooled more slowly, but those like this one then tend to crystallise. r²SCAN relaxed the cells to zero pressure, though a cube keeps a shear stress of about 1 GPa, and aged them: it put a vacancy (neutral, and +2) or a proton at each O, or a hydride beside each metal atom, relaxed, undid that and relaxed again, and kept any form that was over 0.04 eV lower with no O–O or metal–metal bond. A wider search can still find lower ones. A sputtered or ALD film isn't made so, and its structure may differ.", "known_errors": "At three sites in r²SCAN with a whole hole, a 3×3×3 mesh in place of the four k-points changed the cross-section by 1% on average, and moved the edge and peaks by at most 0.1 eV, though a faint peak can come or go. No larger cell was tried, and no second code has repeated a spectrum.", "lab_check": "Six measured peaks of crystalline β-Ga₂O₃, In₂O₃ and Mg(OH)₂ were compared with our nearest ones. On the scale that we had fixed beforehand, from the highest peaks of ZnO and MgO, r²SCAN's with a whole hole were 1.0 eV off on average, or 30% of the peaks' spacing, which misses our bar of 15%. That matched different peaks of MgO, so after seeing the spectra we set the scale here on ZnO alone. On it the miss is 0.5 eV (15%) with a whole hole in either functional, which is no fresh test. Half a hole does as well on the oxides, but gives no separate first peak in the hydroxide. The heights weren't checked, and we found no measured spectrum of a film like these or of a defect.", "series": "O K edges: oxygen vacancies in amorphous In–Ga–Zn oxide (In:Ga:Zn = 1:1:2)", "cell": {"name": "cell 8, site 121, from a later search", "atoms_with_no_defect": "In18 Ga18 Zn36 O90", "side_Å": 12.73, "film's_density_g/cm³": 5.67}, "charge": "+2", "metals_about_the_vacant_site_in_the_perfect_film": "In2Zn2", "atoms_within_4_Å_of_the_defect_or_described_below,_by_their_numbers_in_this_cell,_xyz_in_Å": "the vacant site: 0.00 0.00 0.00; Zn 54: 1.30 -1.59 0.98; O 82: -2.05 0.99 -0.16; In 2: -0.32 -1.12 -2.00; In 4: -1.96 -0.68 1.13; O 98: 1.42 -0.05 -2.03; O 150: -1.89 -1.90 -0.72; O 141: -0.41 -2.15 1.75; O 115: 0.84 -2.67 -0.60; Zn 37: 0.29 2.71 -1.12; O 149: -1.59 0.91 2.50; O 158: 2.82 -0.51 1.21; Zn 59: -1.72 2.44 1.10; O 140: 2.08 2.47 -0.23; O 136: -0.27 2.14 -2.85; O 97: -0.26 3.61 0.51; O 135: -2.02 -0.45 -3.04; In 16: 3.59 1.04 -0.20; Zn 55: -0.03 1.51 3.48; In 12: -0.98 -3.69 0.11; O 96: 1.12 -0.75 3.75", "about_this_form": ["A wider search in r²SCAN has since found a lower form at this site and charge.", "The film doesn't go back once this defect is undone, so its changes include a lasting rearrangement."], "O": "atom 158", "is": "the most changed O within 4 Å", "neighbours_(and_how_many_O_each_metal_has)": "Zn at 1.87 Å (3 O), Zn at 2.06 Å (4 O), In at 2.23 Å (5 O), In at 2.30 Å (5 O)", "from_the_defect_Å": 3.11, "in_the_perfect_film": "Zn at 1.87 Å (4 O), Zn at 1.90 Å (4 O), In at 2.09 Å (5 O)", "moved_from_there_Å": 0.46, "initial-state_shift_in_r²SCAN_eV": 0.52, "of_which_the_change_from_the_perfect_film_eV": 1.01, "absorption_in_the_perfect_film": {"cross-section_in_Mb_at_every_0.5_eV_from_528_eV": {"r²SCAN, whole hole": "0.00 0.00 0.00 0.00 0.00 0.02 0.08 0.18 0.36 0.65 0.91 0.92 0.71 0.60 0.70 0.83 0.81 0.83 0.83 0.74 0.75 0.80 0.73 0.51 0.35 0.32 0.37 0.42 0.42 0.39 0.37 0.34 0.33 0.33 0.34 0.34 0.35 0.36 0.34 0.34 0.35", "r²SCAN, half a hole": "0.00 0.00 0.00 0.01 0.03 0.07 0.12 0.22 0.37 0.60 0.82 0.86 0.79 0.73 0.79 0.77 0.79 0.93 0.95 0.93 1.02 1.12 0.94 0.63 0.47 0.46 0.51 0.53 0.51 0.48 0.44 0.41 0.39 0.38 0.39 0.40 0.42 0.39 0.38 0.38 0.39", "LAK, whole hole": "0.00 0.00 0.00 0.00 0.00 0.03 0.09 0.20 0.40 0.72 0.98 0.91 0.67 0.58 0.69 0.81 0.79 0.81 0.79 0.70 0.72 0.77 0.70 0.48 0.33 0.31 0.36 0.40 0.40 0.37 0.35 0.33 0.31 0.32 0.33 0.33 0.35 0.36 0.33 0.32 0.34"}, "peaks_in_eV_(and_Mb)": {"r²SCAN, whole hole": "533.2 (0.95), 536.7 (0.84), 538.5 (0.80), 541.7 (0.42), 546.4 (0.36)", "r²SCAN, half a hole": "533.3 (0.87), 538.5 (1.12), 541.4 (0.53), 545.9 (0.42)", "LAK, whole hole": "533.1 (1.00), 536.7 (0.82), 538.5 (0.77), 541.7 (0.41), 546.4 (0.36)"}, "edge_eV": {"r²SCAN, whole hole": 531.74, "r²SCAN, half a hole": 531.62, "LAK, whole hole": 531.67}, "mean_energy_eV": {"r²SCAN, whole hole": 538.37, "r²SCAN, half a hole": 538.58, "LAK, whole hole": 538.27}}, "absorption_with_the_defect": {"cross-section_in_Mb_at_every_0.5_eV_from_528_eV": {"r²SCAN, whole hole": "0.00 0.00 0.00 0.00 0.00 0.01 0.06 0.15 0.33 0.64 1.01 1.26 1.20 0.93 0.67 0.62 0.77 0.79 0.68 0.58 0.57 0.61 0.63 0.60 0.53 0.47 0.44 0.38 0.32 0.31 0.35 0.40 0.38 0.30 0.28 0.31 0.31 0.30 0.33 0.38 0.40", "r²SCAN, half a hole": "0.00 0.00 0.00 0.00 0.01 0.03 0.10 0.20 0.36 0.58 0.91 1.26 1.33 1.03 0.77 0.81 0.92 0.91 0.83 0.78 0.79 0.82 0.83 0.76 0.67 0.61 0.52 0.44 0.40 0.39 0.44 0.47 0.40 0.35 0.38 0.36 0.33 0.35 0.39 0.41 0.43", "LAK, whole hole": "0.00 0.00 0.00 0.00 0.00 0.03 0.10 0.19 0.40 0.73 1.06 1.22 1.12 0.85 0.62 0.60 0.77 0.77 0.63 0.53 0.55 0.58 0.61 0.57 0.50 0.45 0.42 0.37 0.31 0.30 0.33 0.39 0.38 0.30 0.27 0.30 0.30 0.30 0.34 0.38 0.39"}, "peaks_in_eV_(and_Mb)": {"r²SCAN, whole hole": "533.6 (1.28), 536.3 (0.80), 539.0 (0.63), 543.6 (0.41)", "r²SCAN, half a hole": "533.8 (1.35), 536.2 (0.93), 538.8 (0.84), 543.4 (0.47)", "LAK, whole hole": "533.5 (1.23), 536.2 (0.80), 539.0 (0.61), 543.7 (0.40)"}, "edge_eV": {"r²SCAN, whole hole": 531.82, "r²SCAN, half a hole": 531.66, "LAK, whole hole": 531.68}, "mean_energy_eV": {"r²SCAN, whole hole": 538.14, "r²SCAN, half a hole": 538.3, "LAK, whole hole": 538.06}}, "change_from_the_perfect_film_eV": {"edge": {"r²SCAN, whole hole": 0.08, "r²SCAN, half a hole": 0.04, "LAK, whole hole": 0.01}, "mean energy": {"r²SCAN, whole hole": -0.23, "r²SCAN, half a hole": -0.28, "LAK, whole hole": -0.22}}, "run_times": ["r²SCAN ground state, with core levels and field gradients, in VASP, 2 runs (161 to 162 atoms): 640 to 724 s each on 16 vCPUs (AMD EPYC, Intel Xeon).", "r²SCAN single point with a core hole, and its absorption at that density, in VASP, 2 runs (161 to 162 atoms): 1,951 to 3,352 s each on 16 vCPUs (AMD EPYC).", "r²SCAN single point with half a core hole, and its absorption at that density, in VASP, 2 runs (161 to 162 atoms): 1,918 to 2,143 s each on 16 vCPUs (AMD EPYC, Intel Xeon).", "LAK single point with a core hole, and its absorption at that density, in VASP, 2 runs (161 to 162 atoms): 1,598 to 2,164 s each on 16 vCPUs (AMD EPYC).", "LAK ground state, with core levels and field gradients, in VASP, 2 runs (161 to 162 atoms): 1,106 to 1,160 s each on 16 vCPUs (AMD EPYC, Intel Xeon)."]}